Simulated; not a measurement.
{"formula": "KMnSb", "space_group": "P4/nmm", "property": "Bader charges", "method": {"name": "r²SCAN+rVV10, with Bader's analysis of the density", "program": "our DFT code", "known_error": "In our tests on over 100 crystals, our DFT code's and VASP's mean charges of an element differed by 0.01 e in the median, and by about 0.3 e at most, in perchlorates, where our DFT code's match a calculation with all the electrons."}, "notes": ["A Bader charge is not an oxidation state: in a salt it's usually smaller, and in an alloy it also counts how the atoms share the space.", "Our own script averages the atoms' charges, and gives any maximum of the density on a bond between two like atoms of a non-metal or metalloid to those atoms.", "The values leave out spin–orbit coupling.", "The remaining notes are on the crystal's structure and ground state.", "Without a U, the gap in r²SCAN+rVV10 of a compound with moments on an open d shell can be several times too narrow.", "With spin–orbit coupling a gap in r²SCAN+rVV10 is usually too narrow, so it needn't be nearer the real one than the gap without.", "r²SCAN+rVV10 can choose the wrong magnetic order, or give one to a crystal that really has none."], "values": {"mean_charges_e": {"K": 0.74, "Mn": 0.68, "Sb": -1.42}, "mean_basin_volumes_Å3": {"K": 23.3, "Mn": 16.8, "Sb": 46.7}}, "structure": {"origin_choice": 2, "cell": {"a": 4.626, "c": 8.114}, "sites": [["K", "2c", 0.25, 0.25, 0.3492], ["Mn", "2a", 0.75, 0.25, 0], ["Sb", "2c", 0.25, 0.25, 0.8073]], "relaxed_in": "r²SCAN+rVV10", "starting_structure": "a measured one from the Crystallography Open Database"}, "ground_state": {"method": "r²SCAN+rVV10", "program": "our DFT code", "energy_above_hull_meV_per_atom": 0, "magnetic_order": "antiferromagnetic"}, "run_times": {"this_property": ["Our DFT code, r²SCAN+rVV10 single point with Bader charges (6 atoms, 216 k-points, spin-polarised): 31 s on 4 vCPUs (AMD EPYC)."]}}